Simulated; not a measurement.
{"formula": "NaDySe2", "space_group": "R-3m", "property": "self-trapping of a carrier as a small polaron", "of": {"carrier": "electron"}, "method": {"name": "r²SCAN+rVV10 supercell at one k-point, searched from several distortions in PBEsol, with the carrier's self-interaction avoided by taking its energy from an orbital of the distorted, neutral cell and its forces from a run with a twentieth of it", "program": "VASP 6.6.1, with our DFT code for the permittivities", "known_error": "In 34 cases in oxides and halides, of which only three were free holes, it agreed with measurement on whether a carrier traps itself."}, "notes": ["A starting distortion around a single atom was calculated for Dy, and for no other element. The 4f shell of Dy is frozen, so the electron can't go into it here. If it does in the real crystal, it is trapped more deeply.", "The remaining notes are on the crystal's structure and ground state.", "Dy is calculated as trivalent, with its 4f electrons held in the core, so their moment and levels are left out. Its PAW file is pslibrary's, regenerated with an added f projector that was set by agreement with VASP.", "The gap in r²SCAN+rVV10 is usually too narrow, but the 4f levels that are left out, above all Pr's and Tb's, can really lie inside a wide gap, and make the real one narrower still."], "values": {"trapping_energy_eV": 0.0}, "structure": {"cell": {"a": 4.103, "c": 20.584}, "sites": [["Na", "3a", 0, 0, 0], ["Dy", "3b", 0, 0, 0.5], ["Se", "6c", 0, 0, 0.2442]], "relaxed_in": "r²SCAN+rVV10", "starting_structure": "a calculated one from the Materials Project"}, "ground_state": {"method": "r²SCAN+rVV10", "program": "our DFT code", "energy_above_hull_meV_per_atom": 0, "magnetic_order_without_4f_moments": "none"}, "notes_on_the_results": {"notes": ["The supercell has 48 atoms, and its images lie 11.0 Å apart. In that cell, at one mean-value k-point, away from Γ, VASP relaxed two starting distortions with PBEsol, in which none bound the electron, and then the likeliest of them with r²SCAN+rVV10. In r²SCAN+rVV10, at that k-point, the undistorted cell's lowest empty orbital is 83% on Dy and 17% on Se, counting only what lies within spheres about the atoms, which would miss much of it if it is s-like.", "No self-trapped electron was found. From the likeliest starting structure it spread too far to count as localised in both functionals, even when the forces that it exerts on the atoms were artificially increased. So the trapping energy is given as 0. A large polaron, wider than the cell, isn't ruled out."]}, "run_times": {"this_property": ["Our DFT code, r²SCAN single point, 2 runs (4 atoms): 6 s (108 k-points) and 8 s (400 k-points) on 4 vCPUs (AMD EPYC).", "Our DFT code, r²SCAN single point with band energies, 2 runs (4 atoms, 108 k-points): 6 s (bands at 8 k-points) and 7 s (bands at 68 k-points) on 4 vCPUs (AMD EPYC).", "Our DFT code, r²SCAN DFPT Γ-point phonons, permittivity and Born charges with their ground state (4 atoms, 108 k-points, 864-point k-mesh for the field's response in a reduced basis, 1,176-point k-mesh for the sum of the electric susceptibility): 4.5 min on 4 vCPUs (AMD EPYC)."]}}